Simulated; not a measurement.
{"formula": "Fe", "space_group": "Im-3m", "property": "the elastic constants, and the bulk, shear and Young's moduli", "method": {"name": "small strains, starting from the crystal as relaxed in AM05", "program": "VASP 6.6.1", "run_in": "AM05", "as_run": ["VASP strained the relaxed crystal, in AM05."], "in_general": "The cell is strained slightly along each independent direction, its atoms are relaxed, and the elastic constants are read from the stresses, in the ground state's own method and magnetic order. The moduli are Hill's means for a dense polycrystal at 0 K. They say how a perfect crystal gives at first, and nothing of when it yields or breaks. Our DFT code, VASP or ABINIT gives the forces and stresses, and our own scripts fit the constants to them. Outside our DFT code they also relax the atoms, and they correct VASP's stress for its cutoff."}, "notes": ["VASP strained the relaxed crystal, in AM05."], "values": {"bulk_modulus_in_GPa": 225, "shear_modulus_in_GPa": 106, "Young's_modulus_in_GPa": 275}, "structure": {"cell": {"a": 2.786}, "sites": [["Fe", "2a", 0, 0, 0]], "relaxed_in": "AM05", "starting_structure": "a measured one from the Crystallography Open Database"}, "notes_on_the_results": {"notes": ["Elastic constants in GPa (atoms relaxed under strains of about 2%): C₁₁ = 326, C₁₂ = 174, C₄₄ = 132.", "A polycrystal, by Hill's mean: bulk modulus 225 GPa, shear modulus 106 GPa, Young's modulus 275 GPa, Poisson's ratio 0.30."]}, "run_times": {"this_calculation": ["The learned potential PET-OMat, finite-difference Hessian to precondition DFT's relaxation, 3 runs (1 atom): 1 s each on 4 vCPUs (AMD EPYC), summing to 3 s.", "VASP, AM05 relaxation in a fixed cell for the elastic constants, 2 runs (1 atom, 34×34×34 k-mesh, spin-polarised, 1 step): 67 s to 3.1 min each on 16 vCPUs.", "VASP, AM05 relaxation in a fixed cell for the elastic constants (1 atom, 34×34×34 k-mesh, spin-polarised, 1 step): 4.0 min on 32 vCPUs (AMD EPYC).", "Together these used 3.3 vCPU-hours."]}}